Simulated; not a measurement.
{"fragment": "O3", "formula": "O3", "covered_by": "CH2CHCH2*, 3 in the cell, or 2.9 a nm²", "face": "Ru(0001)", "about": "Part of a network of reactions for the thermal atomic layer deposition of Ru on itself. The slab was cut from the crystal at rev-vdW-DF2's lattice (a = 2.711, c = 4.276 Å), and is 6.4 Å thick, with its lowest 50% of atoms held. In rev-vdW-DF2's tests of this slab with Cl, CO and an adatom, a finer k-mesh than the energies' moved an energy of adsorption by up to 0.01 eV (0.5%), a wider cell (where the site was the same) by 0.01 eV (0.6%), and more held layers by 0.07 eV (3.3%), where the percentages are of those energies' mean size.", "method": "Plane-wave PAW DFT in our DFT code. rev-vdW-DF2 made the structures and vibrations, from starts that learned potentials proposed, and r²SCAN+rVV10, optB88-vdW and RPBE are single points on those structures. optB88-vdW is close kin to rev-vdW-DF2, so their agreement shows little. RPBE has no dispersion, so it binds large fragments too weakly, to the slab and to each other. A star marks what is adsorbed. Energies are electronic, with no zero-point energy unless they say so. PET-MAD ran with D3 dispersion. The slab is Ru64, with its lowest 32 atoms held, in a cell of 1.02 nm² by 22.5 Å, with a dipole correction. Its k-mesh is 2×2 shifted for structures and 3×3 shifted for energies, which are extrapolated from a Gaussian smearing of 0.2 eV. Each energy had a search for lower electronic states. rev-vdW-DF2's also tested for a magnet, and the other methods have spin only where it found one. In a bond or a structure the slab's atoms are marked (s) and the layer's (l), and z is from the slab's highest atom under the layer alone. Atoms count as bonded within 1.22 times the sum of their covalent radii plus 0.1 Å, and hollows of different stacking aren't told apart. Wavenumbers are with the slab held still, so by the reduced mass the stretch of a bond to one of its atoms is too low, by up to about half where that atom is much the lighter. The layer is held still too, so the stretch of a heavy atom's bond to one of its light atoms can be several times too low. The layer's copies are spectators, and whatever the equation names is added to them. Every structure has that same count, which stay whole on the slab but are arranged anew, and its energy is taken against the layer alone, as its own search arranged it, which needn't be the lowest way. What is added can squeeze the spectators into the rest of a small cell, which can cost more than on a wide face at this coverage. Only a metal atom that is added, bare or in a complex, may bond to spectators, and not if one of its ligands is their like. Any other bond to one counts as another species, and so as another step. Whether such a layer would form, or last at a process's temperature, isn't tested here.", "the_layer_alone_in_rev-vdW-DF2": {"copies_by_their_bonds": {"C to 1 Ru (×3)": 2, "C to 1 Ru; C to 2 Ru (×2)": 1}}, "known_errors": ["Against 9 binding energies of H, O and small molecules on Ru, Rh and Ir, derived from measurements, the mean absolute error was 0.33 eV (29% of the mean size) in rev-vdW-DF2, 0.49 (43%) in r²SCAN+rVV10, 0.33 (29%) in optB88-vdW and 0.29 (25%) in RPBE. In rev-vdW-DF2, all of them were too strong. RPBE's error is mostly that of NH₃ and two alkanes, which it binds too weakly or not at all. In rev-vdW-DF2, 7 differences between them of over 0.2 eV (0.61 on average) were 25% off, and 100% had the right sign. So rev-vdW-DF2 missed our pass mark (0.2 eV and 25%, with differences under 50% off and 85% right in sign). Trends between faces are barely tested. No measured case had a halogen, a precursor or a large ligand, or was on Mo or a compound.", "That check is of clean faces. Among spectators only two values were checked, water's binding among O on Ru and CO's barrier to burning among O on Rh (with 0.44 of a layer, against the measured 0.5), and the mean absolute error was 0.18 eV (20% of the mean size) in rev-vdW-DF2, 0.33 (37%) in r²SCAN+rVV10, 0.18 (21%) in optB88-vdW and 0.27 (30%) in RPBE. These are too few for a pass.", "A lower arrangement may exist. A fragment that is no step's reactant has seldom had such a start.", "Of 161 random states and tops on covered faces, a search twice as long from another seed found one lower by over 0.1 eV for 29 (18%), by 1.12 eV at most, and only a higher one for 25. It found one for 1 of the 2 that had none.", "In 14 random cases with no spin in the narrower cells, VASP's r²SCAN+rVV10 gave the saddles' heights over their two ends within 0.008 eV of this program's on average (1.0% of their mean size), and 0.04 eV at worst."], "search": "The learned potential PET-MAD relaxed 56 starts, and then 48 changes to the lowest. The starts brought the free molecule down onto the layer or into a hole in it, so a lower form may lie behind a barrier. Some were set aside, as it broke up (44 starts). Another learned potential relaxed the lowest again. DFT relaxed 5 of the proposed structures.", "reaction": "O3(g) → O3*", "its_energy_eV": {"covered": {"rev-vdW-DF2": -3.64, "r²SCAN+rVV10": -4.07, "optB88-vdW": -3.78, "RPBE": -2.43, "range": "1.64 eV, 47% of their mean size (0.43 eV without RPBE)", "signs": "agree"}}, "entrance": "PET-MAD pressed the molecule through the layer onto the slab and lifted it off in several ways, and DFT relaxed only the highest point of the lowest one or two, with the height of its centre held and springs that keep its bonds from stretching far, which can raise it. A point whose layer then moved by over 0.8 Å is passed over, so the easiest way in may be lower. It lay 3.8 Å from the slab, and at -0.90 eV against the free molecule in rev-vdW-DF2. So no clear barrier over the gas was seen, but the potential may hide one further in. The layer moved by up to 0.7 Å in that relaxation, so a point further in may lie higher.", "in_rev-vdW-DF2": {"bonded": "O to 1 Ru (×3)", "bonds_to_the_slab_Å": {"O1–Ru(s)": [2.0], "O2–Ru(s)": [2.32], "O3–Ru(s)": [2.01]}, "own_bonds_Å": {"O1–O2": 1.48, "O2–O3": 1.48}, "bader_charge_e": -1.08, "bader_charges_e": {"O1": -0.47, "O2": -0.13, "O3": -0.47}, "work_function_eV": {"the_layer_alone": 3.92, "with_it": 4.39}, "wavenumbers_cm-1": "179i 113 142 199 329 411 478 509 670", "to_the_nearest_spectators_Å": ["O3–H(l) 2.18", "O3–H(l) 2.37", "O1–H(l) 2.57"], "structure_Å": "O1 0.00 0.00 1.91; O2 0.20 1.46 2.04; O3 -1.14 2.08 1.90; Ru(s) -0.26 -0.33 -0.04; Ru(s) 1.06 1.97 -0.05; Ru(s) -1.59 2.03 -0.05; H(l) -1.94 4.01 2.51; H(l) -3.41 2.35 2.52; H(l) -0.93 -2.32 2.55"}, "notes": ["On the clean face it relaxed to O2* + O*."], "doubts": ["Some of these results are doubtful; see the notes after them."], "notes_on_the_results": {"doubts": ["O3* has an imaginary mode, of 179i cm⁻¹, so a lower structure may lie near.", "In rev-vdW-DF2 4 of 5 starts of O3* didn't stay as they were. The lowest of those became 3 O*, 4.86 eV below the given state, which may be short-lived.", "On PET-MAD 44 of 56 starts of O3* broke up, so it may split where it reaches the slab, as most of those starts put it in a ready hole in the layer. Its state is only the lowest that stayed whole."]}, "run_times": ["a search for a fragment's layers with the learned potential PET-MAD (136 atoms): 3,846 s on 16 vCPUs (AMD EPYC).", "anneals by molecular dynamics, and relaxations with a learned potential, and not DFT (88 atoms): 125 s on one shared H100.", "relaxations with a learned potential, and not DFT, 2 runs (88 to 91 atoms): 2 s each on one shared H100.", "rev-vdW-DF2 relaxation of a slab in our DFT code, 10 runs (88 to 91 atoms): 64 to 1,596 s each on 16 vCPUs (AMD EPYC, Intel Xeon).", "rev-vdW-DF2 single point on a slab in our DFT code, with a search for lower electronic states, 6 runs (88 to 91 atoms): 24 to 607 s each on 16 vCPUs (AMD EPYC, Intel Xeon).", "a search for a fragment's poses with the learned potential PET-MAD (67 atoms): 125 s on 16 vCPUs (AMD EPYC).", "a search for a fragment's poses among spectators with the learned potential PET-MAD (91 atoms): 935 s on 16 vCPUs (AMD EPYC).", "r²SCAN+rVV10 single point on a slab in our DFT code, with a search for lower electronic states, 4 runs (88 to 91 atoms): 158 to 968 s each on 16 vCPUs (AMD EPYC, Intel Xeon).", "optB88-vdW single point on a slab in our DFT code, with a search for lower electronic states, 4 runs (88 to 91 atoms): 54 to 247 s each on 16 vCPUs (AMD EPYC, Intel Xeon).", "RPBE single point on a slab in our DFT code, with a search for lower electronic states, 4 runs (88 to 91 atoms): 42 to 393 s each on 16 vCPUs (AMD EPYC, Intel Xeon).", "rev-vdW-DF2 force constants of an adsorbate by finite differences in our DFT code (91 atoms): 241 s on 16 vCPUs (AMD EPYC).", "rev-vdW-DF2 relaxation with a molecule's height held in our DFT code, with the learned potential PET-MAD choosing the steps, 2 runs (91 atoms): 80 to 467 s each on 16 vCPUs (AMD EPYC, Intel Xeon)."]}